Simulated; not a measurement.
{"material": "amorphous SiO₂/largely crystalline HfO₂ with an oxide layer of 75% Tc and 25% Zr", "family": "dipole layers between amorphous silica and largely crystalline hafnia", "design": {"dopant": "Tc", "codopant": "Zr", "share": 25}, "added_cations_1e14_per_cm2": {"Tc": 5.44, "Zr": 1.81}, "method": "Learned potentials made this structure. NEP89 quenched the two films, and PET-MAD relaxed them, and then, with every mass set to 25 u, melted the middle of the stack at 5000 K, held it at 3200 K for 4.5 ps, cooled it to 1400 K in 9 ps and then to 100 K, and relaxed it. r²SCAN at 500 eV (PAW, Γ point, dipole correction) then relaxed it for up to 12 steps, towards 0.12 eV/Å. Atoms tagged 0 stayed where the potentials put them, and those tagged 2 moved as one body. The undoped stacks' and crystalline oxides' values were calculated beforehand in the DFT code, with the same PAW files. A threshold shift is the vacuum step of a blank, which is the same stack with a layer of HfO₂, less this stack's. In trials with Tc alone, no chain of bonds joined the silica to the hafnia in 8 of 11 cells. The shift of such a cell is that of two separate faces with the oxide between them, and not of a bonded gate stack.", "check_against_measurements": "This method missed its check: for six elements, differences between mean shifts were 0.32 V off, where 0.25 was allowed and predicting no change gives 0.44. That supports a large change's direction, and not its size. The other quantities are unchecked. No measured shift was compared for Tc. No measured shift was compared for Zr.", "limits": "There is no silicon channel, gate metal or fixed charge, and the layer was put at the interface by hand. The potentials have no explicit long-range electrostatics. PET-MAD's energies favour large dipoles more than r²SCAN's do, so it probably exaggerates differences between layers. The slab's free faces can set its gap. The melt's height is fixed by an assumed volume for each oxide, which the added thickness mostly repeats.", "note": "This is one small glass. Its step scatters from glass to glass by 0.6 to 1.2 V, depending on the layer, so only the mean of many is a prediction. A state's shares are as the DFT code divides it among the atoms, and another division would give other shares.", "zero_of_the_shifts": "The blank only adds HfO₂ to HfO₂, which should shift nothing, yet its vacuum step lies 0.26 ± 0.05 V from that of the stack with no layer, for an unknown cause. So the zero of these shifts is unsure by about that much, and those from the blank were mostly more negative than the measured ones. This layer's mean shift is negative from the blank and positive from the stack with no layer, so the calculation doesn't show which way it moves a threshold.", "left_out_of_the_mean_because": "the gap was under 0.2 eV", "r2SCAN": {"vacuum_step_hafnia_less_silica_eV": 0.035, "slab_gap_eV": 0.036, "highest_filled_state_shares": {"O": 0.96, "Si": 0.0, "Hf": 0.04, "Tc": 0.0, "Zr": 0.0}, "lowest_empty_state_shares": {"O": 0.46, "Si": 0.02, "Hf": 0.0, "Tc": 0.52, "Zr": 0.0}, "threshold_shift_V": -1.001, "largest_force_left_eV_per_angstrom": 0.376, "dopants": {"Tc": {"effective_coordination_number": 3.86, "oxygen_bond_angstrom": 1.712, "share_of_its_oxygens_on_Si": 0.17, "share_of_its_oxygens_on_Hf": 0.29}, "Zr": {"effective_coordination_number": 5.2, "oxygen_bond_angstrom": 2.088, "share_of_its_oxygens_on_Si": 0.31, "share_of_its_oxygens_on_Hf": 0.62}}, "Si_O_Si_bridges": 42, "oxygens_on_one_Si": 12, "O_O_bonds": 0}, "structure_from_the_learned_potentials": {"cell_angstrom": [10.5, 10.5, 32.0], "elements": "O Si Si Si O O O Si O O O O O O O Si O O Si Si O O Si O O Si O O Si O Si O Si O Si O O O Si O O O O O Si Si O O O Si O O O O Si O O Si O O O O O Si O Si O Si Si Si O O O O Hf O O O Hf Hf O Hf O Hf Hf O O Hf O O O O Hf O O O O Hf Hf O O O Hf O O Hf O O O O Hf O Hf Hf O O Hf Hf Hf O O O O O O O O O Hf O O Hf Hf Hf Hf O O O O Hf O O O O O Tc O O O O O O Zr O O O O Zr O O O O Tc Tc O O Tc O O O O O O Tc Tc O O", "tags": "000101011001010100111011011100010111100000010000100101010111101011000101121212111112222212121112122222221121222112121211212212111121221211222111111111111111111111111111111111111", "positions_angstrom": [[7.743, 0.365, 5.811], [9.655, 6.299, 8.429], [7.18, 1.645, 6.686], [8.595, 6.994, 11.344], [1.966, 5.513, 6.013], [2.725, 3.768, 9.977], [10.245, 7.582, 7.644], [2.579, 9.233, 10.557], [1.419, 10.198, 11.147], [6.762, 8.245, 5.616], [7.498, 1.3, 8.264], [9.542, 10.484, 10.193], [8.402, 5.485, 7.779], [5.975, 9.621, 13.189], [0.429, 5.288, 8.351], [0.248, 0.183, 15.095], [3.124, 0.401, 7.037], [3.268, 7.054, 7.775], [5.757, 10.152, 16.595], [2.318, 4.226, 11.449], [8.508, 8.511, 11.834], [9.973, 4.476, 6.059], [3.82, 6.714, 11.282], [4.824, 7.452, 12.279], [5.882, 6.712, 7.604], [9.983, 4.701, 12.059], [8.316, 0.404, 12.634], [7.065, 10.075, 10.371], [1.796, 0.036, 7.907], [5.55, 1.588, 6.486], [4.544, 6.226, 8.362], [0.698, 1.353, 14.062], [3.195, 3.532, 8.454], [9.31, 6.817, 9.914], [0.72, 2.401, 12.864], [9.85, 3.742, 18.278], [10.183, 3.625, 13.239], [1.057, 1.199, 8.802], [6.973, 10.341, 8.813], [4.412, 6.795, 5.477], [4.245, 4.676, 7.979], [9.366, 8.758, 5.625], [4.045, 2.17, 8.562], [3.377, 5.324, 11.964], [7.913, 9.271, 6.205], [8.308, 4.665, 6.382], [7.144, 5.593, 5.578], [2.264, 9.379, 8.952], [2.184, 3.064, 12.578], [2.872, 6.86, 6.197], [5.365, 10.351, 8.455], [4.661, 6.408, 9.935], [7.734, 9.245, 7.854], [2.518, 7.636, 10.905], [6.051, 6.814, 5.992], [0.267, 1.951, 11.359], [7.751, 3.126, 6.356], [8.399, 10.095, 11.293], [10.035, 0.873, 16.483], [8.098, 5.366, 16.723], [9.36, 6.128, 12.493], [1.903, 3.441, 7.442], [6.253, 3.742, 9.82], [0.908, 4.65, 6.919], [0.865, 4.943, 11.299], [4.609, 9.022, 12.673], [0.64, 10.018, 6.936], [0.274, 8.526, 6.445], [4.538, 0.976, 7.604], [0.475, 0.739, 10.315], [1.712, 7.989, 5.807], [1.54, 9.946, 15.668], [5.769, 0.111, 18.218], [2.197, 5.919, 24.702], [7.73, 9.587, 14.183], [10.17, 2.424, 24.495], [2.827, 9.578, 17.98], [2.198, 9.42, 24.705], [9.854, 2.458, 22.396], [4.718, 6.163, 22.439], [3.592, 0.566, 22.593], [7.296, 4.176, 21.204], [8.911, 8.028, 21.604], [3.664, 9.418, 26.102], [6.328, 0.675, 25.0], [7.443, 2.426, 24.703], [4.915, 5.924, 24.518], [6.328, 7.673, 25.001], [8.804, 4.242, 22.628], [4.958, 0.672, 26.475], [0.721, 2.429, 20.922], [7.774, 4.175, 26.519], [7.286, 0.796, 21.086], [0.996, 9.648, 20.887], [0.74, 5.692, 20.789], [7.44, 9.425, 24.705], [3.328, 1.814, 18.322], [3.663, 2.418, 26.102], [8.92, 2.424, 26.083], [10.212, 7.674, 26.45], [7.772, 0.676, 26.518], [10.169, 5.923, 24.495], [3.662, 5.918, 26.1], [4.915, 9.424, 24.519], [8.435, 5.788, 20.697], [2.019, 0.795, 21.281], [2.515, 7.668, 26.519], [5.894, 5.964, 20.825], [2.516, 4.169, 26.518], [4.959, 7.67, 26.475], [1.084, 0.669, 24.983], [7.295, 7.565, 18.5], [7.268, 7.464, 20.46], [1.083, 4.168, 24.98], [0.834, 0.762, 22.913], [2.515, 0.668, 26.523], [4.637, 2.472, 22.348], [8.92, 5.922, 26.083], [1.908, 4.121, 21.099], [3.534, 4.521, 22.237], [10.214, 4.17, 26.451], [6.151, 7.7, 22.904], [10.211, 0.673, 26.451], [4.959, 4.172, 26.476], [2.677, 7.144, 16.817], [4.916, 2.425, 24.519], [6.14, 0.731, 22.817], [0.664, 7.621, 22.927], [10.238, 9.335, 22.343], [2.587, 4.887, 18.984], [2.198, 2.417, 24.704], [4.895, 9.387, 22.368], [1.083, 7.67, 24.98], [8.919, 9.423, 26.083], [6.755, 6.978, 16.635], [7.442, 5.924, 24.703], [0.848, 4.095, 22.855], [4.989, 5.985, 17.957], [7.773, 7.673, 26.517], [6.328, 4.174, 25.001], [10.168, 9.423, 24.495], [3.283, 7.425, 19.441], [7.972, 2.562, 16.745], [7.045, 0.057, 15.788], [8.594, 0.416, 19.108], [8.28, 3.906, 17.696], [3.526, 8.964, 13.896], [10.247, 9.02, 18.024], [8.871, 0.475, 22.264], [8.862, 4.068, 10.982], [8.444, 2.506, 20.893], [4.278, 0.26, 16.247], [9.959, 6.034, 22.186], [3.208, 2.463, 20.906], [0.877, 0.822, 18.917], [9.7, 9.66, 14.544], [5.329, 8.557, 16.523], [3.2, 8.978, 15.804], [5.371, 3.237, 16.818], [7.133, 6.217, 11.17], [3.062, 4.604, 16.222], [6.525, 3.771, 12.58], [3.933, 0.282, 18.5], [7.062, 4.373, 11.129], [3.951, 9.717, 11.313], [6.394, 9.408, 20.86], [4.627, 4.21, 15.657], [5.565, 5.723, 15.428], [3.896, 10.391, 20.206], [4.514, 3.354, 14.222], [7.618, 7.841, 15.159], [6.032, 4.139, 22.842], [7.159, 3.978, 19.013], [10.023, 0.164, 18.154], [3.322, 6.272, 18.238], [3.708, 7.826, 22.127], [5.96, 2.372, 20.861]]}, "structure_after_r2SCAN": {"cell_angstrom": [10.5, 10.5, 32.0], "elements": "O Si Si Si O O O Si O O O O O O O Si O O Si Si O O Si O O Si O O Si O Si O Si O Si O O O Si O O O O O Si Si O O O Si O O O O Si O O Si O O O O O Si O Si O Si Si Si O O O O Hf O O O Hf Hf O Hf O Hf Hf O O Hf O O O O Hf O O O O Hf Hf O O O Hf O O Hf O O O O Hf O Hf Hf O O Hf Hf Hf O O O O O O O O O Hf O O Hf Hf Hf Hf O O O O Hf O O O O O Tc O O O O O O Zr O O O O Zr O O O O Tc Tc O O Tc O O O O O O Tc Tc O O", "tags": "000101011001010100111011011100010111100000010000100101010111101011000101121212111112222212121112122222221121222112121211212212111121221211222111111111111111111111111111111111111", "positions_angstrom": [[7.743, 0.365, 5.811], [9.655, 6.299, 8.429], [7.18, 1.645, 6.686], [8.651, 7.108, 11.355], [1.966, 5.513, 6.013], [2.736, 3.814, 9.964], [10.245, 7.582, 7.644], [2.567, 9.287, 10.561], [1.386, 10.225, 11.138], [6.762, 8.245, 5.616], [7.498, 1.3, 8.264], [9.531, 10.581, 10.138], [8.402, 5.485, 7.779], [5.996, 9.802, 13.107], [0.429, 5.288, 8.351], [0.207, 0.46, 15.138], [3.124, 0.401, 7.037], [3.268, 7.054, 7.775], [5.693, 10.9, 16.493], [2.357, 4.321, 11.426], [8.614, 8.63, 11.786], [9.973, 4.476, 6.059], [3.843, 6.816, 11.287], [4.802, 7.591, 12.302], [5.882, 6.712, 7.604], [10.038, 4.808, 12.075], [8.282, 0.654, 12.471], [7.059, 10.055, 10.358], [1.796, 0.036, 7.907], [5.55, 1.588, 6.486], [4.544, 6.226, 8.362], [0.849, 1.535, 14.096], [3.195, 3.532, 8.454], [9.296, 6.824, 9.907], [0.788, 2.502, 12.851], [10.412, 5.279, 18.877], [10.235, 3.718, 13.225], [1.057, 1.199, 8.802], [6.973, 10.341, 8.813], [4.412, 6.795, 5.477], [4.245, 4.676, 7.979], [9.366, 8.758, 5.625], [4.045, 2.17, 8.562], [3.415, 5.411, 11.936], [7.913, 9.271, 6.205], [8.308, 4.665, 6.382], [7.144, 5.593, 5.578], [2.264, 9.379, 8.952], [2.243, 3.165, 12.548], [2.872, 6.86, 6.197], [5.365, 10.351, 8.455], [4.682, 6.474, 9.934], [7.734, 9.245, 7.854], [2.521, 7.697, 10.918], [6.051, 6.814, 5.992], [0.314, 2.017, 11.358], [7.751, 3.126, 6.356], [8.404, 10.189, 11.25], [9.968, 1.276, 16.421], [8.737, 6.638, 17.063], [9.417, 6.234, 12.491], [1.903, 3.441, 7.442], [6.376, 3.975, 9.655], [0.908, 4.65, 6.919], [0.893, 5.029, 11.273], [4.611, 9.181, 12.669], [0.64, 10.018, 6.936], [0.274, 8.526, 6.445], [4.538, 0.976, 7.604], [0.472, 0.793, 10.317], [1.712, 7.989, 5.807], [1.415, 10.114, 15.734], [5.653, 0.976, 18.065], [2.433, 7.147, 24.87], [7.65, 10.14, 14.211], [10.406, 3.652, 24.663], [2.798, 10.442, 17.944], [2.434, 10.648, 24.873], [10.099, 3.655, 22.555], [4.979, 7.35, 22.605], [3.882, 1.728, 22.644], [7.57, 5.398, 21.382], [9.143, 9.302, 21.748], [3.9, 10.646, 26.27], [6.564, 1.904, 25.168], [7.68, 3.655, 24.871], [5.152, 7.153, 24.686], [6.564, 8.902, 25.169], [9.057, 5.444, 22.783], [5.195, 1.9, 26.643], [0.959, 3.622, 21.068], [8.01, 5.404, 26.687], [7.52, 2.012, 21.26], [1.156, 10.956, 20.957], [1.054, 6.937, 20.975], [7.677, 10.653, 24.874], [3.234, 2.692, 17.96], [3.9, 3.646, 26.27], [9.157, 3.652, 26.251], [10.449, 8.902, 26.618], [8.008, 1.905, 26.686], [10.405, 7.151, 24.663], [3.899, 7.147, 26.268], [5.152, 10.652, 24.687], [8.69, 7.036, 20.896], [2.258, 2.019, 21.431], [2.752, 8.896, 26.687], [6.148, 7.151, 20.987], [2.752, 5.397, 26.686], [5.195, 8.898, 26.644], [1.32, 1.897, 25.151], [7.474, 8.702, 18.697], [7.486, 8.688, 20.68], [1.32, 5.397, 25.148], [1.098, 1.973, 23.079], [2.751, 1.896, 26.691], [4.896, 3.694, 22.494], [9.157, 7.151, 26.251], [2.145, 5.305, 21.287], [3.788, 5.722, 22.398], [10.45, 5.398, 26.619], [6.431, 8.896, 23.052], [10.447, 1.902, 26.619], [5.195, 5.4, 26.645], [2.903, 7.79, 16.958], [5.153, 3.654, 24.688], [6.396, 1.959, 22.993], [0.908, 8.864, 23.082], [10.484, 10.569, 22.486], [2.893, 5.835, 19.229], [2.434, 3.646, 24.873], [5.166, 10.572, 22.572], [1.319, 8.898, 25.149], [9.156, 10.651, 26.251], [6.974, 7.82, 16.969], [7.679, 7.152, 24.872], [1.084, 5.307, 23.022], [5.332, 6.886, 18.18], [8.01, 8.901, 26.685], [6.564, 5.402, 25.169], [10.405, 10.652, 24.663], [3.593, 8.421, 19.522], [8.923, 3.801, 17.147], [6.958, 0.822, 15.644], [8.539, 1.475, 19.173], [8.941, 5.213, 18.077], [3.562, 9.237, 13.911], [10.368, 10.027, 18.534], [9.112, 1.692, 22.425], [8.86, 4.166, 11.02], [8.701, 3.703, 21.04], [4.215, 0.888, 16.005], [10.241, 7.257, 22.347], [3.466, 3.669, 21.051], [0.733, 2.06, 18.79], [9.629, 10.073, 14.443], [5.389, 9.283, 16.6], [3.252, 9.544, 15.814], [5.854, 3.531, 16.849], [7.163, 6.32, 11.25], [3.682, 5.254, 16.663], [6.393, 3.768, 12.374], [3.858, 1.212, 18.38], [7.084, 4.506, 11.064], [3.936, 9.81, 11.281], [6.559, 10.646, 21.007], [5.142, 4.754, 15.932], [6.232, 6.153, 15.868], [3.825, 11.628, 20.09], [4.819, 4.183, 14.385], [7.624, 8.532, 15.312], [6.281, 5.367, 23.011], [7.581, 5.22, 19.149], [9.966, 1.109, 18.247], [3.652, 7.16, 18.435], [3.99, 9.024, 22.262], [6.217, 3.606, 21.024]]}, "run_times": ["melt and quench of 2 cells with the learned potential PET-MAD, 64 runs (177 atoms): 2,389 to 5,946 s each on 4 vCPUs (AMD EPYC, Intel Xeon).", "r²SCAN relaxation, 128 runs (177 atoms): 175 to 1,146 s each on 16 vCPUs (AMD EPYC, Intel Xeon).", "HSE06 single point, 2 runs (177 atoms): 829 to 1,433 s each on 16 vCPUs (AMD EPYC, Intel Xeon)."]}